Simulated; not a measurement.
{"formula": "Al2CS", "space_group": "P-4m2", "property": "second-order optical susceptibility", "method": {"name": "r²SCAN perturbation theory to third order, for the electrons at low frequency with the ions held", "program": "The DFT code, with our own scripts for the figures over directions", "known_error": "In our tests on CdTe, ZnGeP₂, GaAs and ZnO, whose gaps in r²SCAN are under 1.5 eV, the largest entries were 1.2, 1.2, 1.35 and 3.2 times those measured with infrared light (ZnO's by Zu et al., arXiv:2304.14532), and a smaller entry was far rougher."}, "notes": ["The response has local fields but no excitons, and keeps r²SCAN's own gap, which is about 1.2 eV on its k-mesh, though a mesh can miss the band edges.", "d is half of χ⁽²⁾, in Voigt's notation with x, y and z along a, b and c. Symmetry, and Kleinman's at low frequency, gives the entries that aren't listed, and all change sign in the inverted crystal.", "A powder's d is Kurtz and Perry's root mean square over orientations, which ignores phase matching. The largest d is a size, without its sign.", "Miller's ratio is the powder's d over the cube of the mean linear susceptibility.", "A direction in square brackets is a lattice vector's."], "caution": "The crystal's structure or ground state is in some doubt; see the notes after the results.", "values": {"powder_d_pm_per_V": 6.36, "largest_d_with_pump_and_harmonic_polarised_alike_pm_per_V": 8.69, "light_polarised_for_that_d": "along [201]", "d_pm_per_V": {"d31": 7.53}, "refractive_indices_for_light_polarised": {"across c": 2.486, "along c": 2.537}, "miller_ratio_pm_per_V": 0.044}, "structure": {"cell": {"a": 3.443, "c": 5.131}, "sites": [["Al", "2g", 0, 0.5, 0.1885], ["C", "1a", 0, 0, 0], ["S", "1c", 0.5, 0.5, 0.5]], "relaxed_in": "r²SCAN", "starting_structure": "a calculated one from the Open Quantum Materials Database"}, "ground_state": {"method": "r²SCAN", "program": "dft", "energy_above_hull_meV_per_atom": 48, "magnetic_order": "none"}, "notes_on_the_results": {"notes": ["The remaining notes are on the crystal's structure and ground state.", "The crystal lies 48 meV per atom above another structure of this formula, one from OQMD in space group I-42d.", "At its size, the gap in r²SCAN is typically 20 to 40% too narrow, by our tests, and can be under half the real one."]}, "run_times": {"this_property": ["r²SCAN DFPT Raman tensors and χ⁽²⁾ with their ground state (4 atoms, 245 k-points, 847-point k-mesh for the density and further k-points of its own for the field's response): 26 s on 16 vCPUs (AMD EPYC)."]}}